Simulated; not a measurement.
{"formula": "La2C2S", "space_group": "C2/c", "property": "electric field gradients and quadrupole couplings", "method": {"name": "r²SCAN", "program": "dft", "known_error": "In our tests on 74 crystals, 83 quadrupole couplings of various elements lay typically 10% from the measured ones, and within 25% four times in five, though small ones can be far off."}, "notes": ["The gradients are for atoms at rest. Vzz is the tensor's principal value of largest size. A coupling is the size of eQVzz/h, for the isotope's tabulated quadrupole moment Q (Stone, IAEA, INDC(NDS)-0833, 2021)."], "caution": "Some of these results are doubtful; see the notes after them.", "values": {"sites": {"La": {"Vzz_1e21_V_per_m2": 10.6, "asymmetry": 0.73, "Vzz_axis": "at 87° to its shortest bond (to C)", "isotope": "139La", "quadrupole_coupling_size_MHz": 52.7, "highest_NQR_line_MHz": 10.6}, "C": {"Vzz_1e21_V_per_m2": -5.17, "asymmetry": 0.44}, "S": {"Vzz_1e21_V_per_m2": 0.39, "asymmetry": 0.79, "isotope": "33S", "quadrupole_coupling_size_MHz": 0.649, "highest_NQR_line_MHz": 0.356}}}, "structure": {"cell": {"a": 14.618, "b": 4.129, "c": 7.118, "beta": 104.35}, "sites": [["La", "8f", 0.1318, 0.2199, 0.1509], ["C", "8f", 0.2205, 0.3381, 0.5337], ["S", "4e", 0, 0.7209, 0.25]], "relaxed_in": "r²SCAN", "starting_structure": "a calculated one from the Alexandria database"}, "ground_state": {"method": "r²SCAN", "program": "dft", "energy_above_hull_meV_per_atom": 35, "magnetic_order": "none"}, "notes_on_the_results": {"notes": ["At C and S, a coarser mesh of k-points may change the gradient by up to a quarter, or by 0.04 × 10²¹ V/m² where it is small.", "The remaining notes are on the crystal's structure and ground state.", "The crystal lies 35 meV per atom above another structure of this formula, one from our own calculations in space group C2/m."]}, "run_times": {"this_property": ["r²SCAN single point with electric field gradients, 2 runs (10 atoms): 16 s (972 k-points) and 27 s (1,920 k-points) on 16 vCPUs (AMD EPYC)."]}}